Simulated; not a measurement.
{"formula": "Ta2CuAu", "space_group": "P4mm", "property": "electric field gradients and quadrupole couplings", "method": {"name": "r²SCAN", "program": "dft", "known_error": "These runs use's own PAW data, which differ from the ground state's."}, "notes": ["The gradients are for atoms at rest. Vzz is the tensor's principal value of largest size. A coupling is the size of eQVzz/h, for the isotope's tabulated quadrupole moment Q (Stone, IAEA, INDC(NDS)-0833, 2021). A site's number counts its element's sites in the structure's order.", "Spin–orbit coupling is left out, which can move the gradients at and beside Ta and Au. In our tests it moved some heavy elements' by next to nothing, and Bi's in Bi₂Se₃ by over half."], "caution": "Some of these results are doubtful; see the notes after them.", "values": {"sites": {"Ta1": {"Vzz_1e21_V_per_m2": 2.76, "asymmetry": 0.0, "isotope": "181Ta", "quadrupole_coupling_size_MHz": 211, "highest_NQR_line_MHz": 45.3}, "Ta2": {"Vzz_1e21_V_per_m2": 4.01, "asymmetry": 0.0, "isotope": "181Ta", "quadrupole_coupling_size_MHz": 308, "highest_NQR_line_MHz": 65.9}, "Cu": {"Vzz_1e21_V_per_m2": -0.84, "asymmetry": 0.0, "isotope": "63Cu", "quadrupole_coupling_size_MHz": 4.45, "highest_NQR_line_MHz": 2.22}, "Au": {"Vzz_1e21_V_per_m2": -6.98, "asymmetry": 0.0, "Vzz_axis": "along c", "isotope": "197Au", "quadrupole_coupling_size_MHz": 92.3, "highest_NQR_line_MHz": 46.2}}}, "structure": {"cell": {"a": 2.84, "c": 8.042}, "sites": [["Ta", "1a", 0, 0, 0], ["Ta", "1b", 0.5, 0.5, 0.2797], ["Cu", "1a", 0, 0, 0.5107], ["Au", "1b", 0.5, 0.5, 0.7381]], "relaxed_in": "r²SCAN", "starting_structure": "a calculated one from the Alexandria database"}, "ground_state": {"method": "r²SCAN", "program": "dft", "energy_above_hull_meV_per_atom": 82, "magnetic_order": "none"}, "notes_on_the_results": {"notes": ["By Löwdin's projections in the DFT code, Au's d orbitals hold 9.63 electrons, and dxy + dx²−y² − (dxz + dyz)/2 − dz² is +0.03, with z along the axis of Vzz. These counts move charge from anions to cations, so they compare only between sites with like neighbours, and to about 0.03 electron. A positive imbalance makes Vzz more positive, but uneven p orbitals, which aren't counted, often outweigh it.", "The gradient at Au is less sure than the known error says. Those of linear gold(I) were 11 to 38% too small, and those of square-planar gold(III) up to 1.9 mm/s off, most of all where the measured one is near zero.", "At Ta1, Ta2 and Cu, a coarser mesh of k-points may change the gradient by up to a quarter, or by 0.04 × 10²¹ V/m² where it is small.", "The remaining notes are on the crystal's structure and ground state.", "The crystal's relaxation began in space group Cmm2 with 4 atoms in the primitive cell, and ended within 0.03 Å of the higher symmetry of space group P4mm."]}, "run_times": {"this_property": ["r²SCAN single point with electric field gradients (4 atoms, 15,876 k-points): 90 s on 16 vCPUs (Intel Xeon).", "r²SCAN single point with electric field gradients on a coarser k-mesh as a check (4 atoms, 6,144 k-points): 2.4 min on 4 vCPUs (Intel Xeon).", "r²SCAN single point (4 atoms, 3,240 k-points): 95 s on 4 vCPUs (Intel Xeon).", "Together these used 40 vCPU-minutes."]}}